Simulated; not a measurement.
{"material": "amorphous Zr₃₉Al₂₅Hf₂₅Y₁₁ oxide", "family": "amorphous high-κ oxides", "design": {"base": "Zr", "second": "Al", "second_percent": 25, "third": "Hf", "third_percent": 25, "fourth": "Y", "fourth_percent": 11, "nitrogen": 0}, "nominal_atomic_percent": {"Al": 8.87, "Hf": 8.87, "O": 64.54, "Y": 3.9, "Zr": 13.83}, "method": "The learned potential PET-MAD-S 1.6 cooled 6 melts of about 102 atoms (starting temperature 4100 to 4400 K) at 90 to 97 K/ps, with its pressure corrected to DFT's, to 45% of their starting temperature, and then to 300 K in a few ps. r²SCAN+rVV10 then relaxed each glass's atoms and volume at 0 K. Springs kept the hot anions from pairing. So fast a quench leaves more disorder than a real glass has, and the composition may really crystallise or unmix. VASP then calculated the cells in r²SCAN+rVV10 at one k-point, without spin. A cell counts as relaxed if no force is over 0.15 eV/Å. A learned potential proposes how the ions follow a strain or a field, and directions in which it slides are pinned. That can leave one cell's modulus a fifth too high. The moduli are Voigt's averages, an upper bound. Neighbours are counted within 1.32 times the cation's usual distance to its three nearest anions, and their means are over the cations. The mean bond length averages each kind of bond's median. The formation energy is from the elements' crystals and molecules, whose runs had their own cutoff and k-meshes, with no correction. The electrons' responses are plain r²SCAN's. The spectrum is of independent electrons on a finer mesh, with the empty bands raised by HSE06's shift. Tauc's line is fitted where α is 30,000 to 200,000 per cm, and no gap is given where it ends well below the cells' lowest transitions. The index is at 633 nm, from ε∞ in a finite field, with that spectrum's dispersion.", "check_against_measurements": {"summary": "Against measurements on dense films and bulk glasses of oxides and oxynitrides, this method's mean error, and its root-mean-square error in a change, were: density 1% low and 5% (45 cases); Young's modulus 18% low and 21% (29 cases); index 1% high and 3% (34 cases); dielectric constant κ 3% low and 37% (76 cases); Tauc gap 13% low and 23% (31 cases, and 1 with no value). Over amorphous materials of all sorts, they were 1% high and 2% for 50 bond lengths, and 1% high and 13% for 53 coordination numbers. No formation energy or thermal conductivity was compared.", "properties": {"density": {"bar": "met", "least_change_taken_as_resolved": "12%"}, "Young's modulus": {"bar": "missed, with an error in a change of 21% (23% among films), against a bar of 11% and 64% for predicting no change", "least_change_taken_as_resolved": "26%"}, "refractive index": {"bar": "missed, with an error in a change of 4.1% among films, against a bar of 3.5% and 19% for predicting no change", "least_change_taken_as_resolved": "7%"}, "dielectric constant κ": {"bar": "missed, with an error in a change of 37% (45% among films), against a bar of 15% and 90% for predicting no change", "least_change_taken_as_resolved": "57%"}, "Tauc gap": {"bar": "missed, with an error in a change of 23%, against a bar of 9% and 39% for predicting no change", "least_change_taken_as_resolved": "26%"}, "mean bond length": {"bar": "missed, with an error in a change of 2.7% among films, against a bar of 2% and 22% for predicting no change", "least_change_taken_as_resolved": "4%"}, "mean coordination number": {"bar": "missed, with an error in a change of 13% (15% among films), against a bar of 10% and 69% for predicting no change", "least_change_taken_as_resolved": "17%"}}}, "known_limit": "In the comparison with measurements, five of nine films with much La or Zr had a calculated κ of 1.6 to 1.8 times the measured one, though two of LaLuO₃ had a third too little. So a rise in κ that comes from adding either may not be real.", "density_g_per_cm3": {"mean": 6.15, "standard_error": 0.106, "cells": 6}, "youngs_modulus_gpa": {"mean": 149.241, "standard_error": 7.967, "cells": 6}, "refractive_index": {"mean": 2.068, "standard_error": 0.013, "cells": 4}, "static_dielectric_constant": {"mean": 21.007, "standard_error": 0.92, "cells": 4}, "tauc_gap_ev": {"mean": 5.169, "standard_error": 0.066, "cells": 4}, "mean_coordination": {"mean": 6.153, "standard_error": 0.111, "cells": 6}, "mean_bond_length_angstrom": {"mean": 2.095, "standard_error": 0.008, "cells": 6}, "formation_energy_ev_per_atom": {"mean": -3.604, "standard_error": 0.012, "cells": 6}, "reuss_lower_bound_on_youngs_modulus_gpa": 139.933, "neighbours": {"Al": {"O": {"number": 4.778, "median_distance_angstrom": 1.818}}, "Hf": {"O": {"number": 6.37, "median_distance_angstrom": 2.109}}, "O": {"Al": {"number": 0.656, "median_distance_angstrom": 1.818}, "Hf": {"number": 0.875, "median_distance_angstrom": 2.109}, "Y": {"number": 0.445, "median_distance_angstrom": 2.341}, "Zr": {"number": 1.405, "median_distance_angstrom": 2.139}}, "Y": {"O": {"number": 7.292, "median_distance_angstrom": 2.341}}, "Zr": {"O": {"number": 6.571, "median_distance_angstrom": 2.139}}}, "spectrum": {"note": "Near and below the gap it includes the defect states that so fast a quench leaves.", "photon_energy_ev": [4.2, 4.7, 5.2, 5.7, 6.2, 6.7, 7.2, 7.7, 8.2], "epsilon_2": [0.0, 0.001, 0.05, 0.348, 1.107, 2.202, 3.389, 4.217, 4.816]}, "notes_on_the_results": {"remarks": ["HSE06's highest filled and lowest empty levels at Γ, which may be a defect's, lie 4.92, 5.15, 4.98, 4.81 eV apart in the cells. It puts the six levels on each side of the gap 1.14 eV further apart, on average, than r²SCAN does.", "Tauc's line is fitted to the cells' mean r²SCAN spectrum of independent electrons, raised by that much, where α is 30,000 to 200,000 cm⁻¹. α first reaches 10,000 cm⁻¹ at 5.35 eV and 100,000 cm⁻¹ at 6.10 eV.", "The cells' own indices are 2.093, 2.087, 2.040, 2.053, and those cells' mean density is 6.293 g/cm³."]}, "run_times": ["melt and quench on the learned potential PET-MAD-S 1.6 (with VASP's single points, to correct its pressure), 6 runs (99 to 104 atoms): 7,538 to 12,922 s each on 4 vCPUs (AMD EPYC, Intel Xeon).", "r²SCAN+rVV10 relaxation in VASP, 6 runs (99 to 104 atoms): 264 to 439 s each on 16 vCPUs (AMD EPYC, Intel Xeon).", "r²SCAN response to a field in VASP, 4 runs (99 to 104 atoms): 768 to 2,508 s each on 16 vCPUs (AMD EPYC, Intel Xeon).", "r²SCAN+rVV10 force constants in VASP, 4 runs (99 to 104 atoms): 525 to 1,075 s each on 16 vCPUs (AMD EPYC, Intel Xeon).", "r²SCAN+rVV10 elastic constants in VASP, 6 runs (99 to 104 atoms): 896 to 1,449 s each on 16 vCPUs (AMD EPYC, Intel Xeon).", "HSE06 levels in VASP, 4 runs (99 to 104 atoms): 158 to 380 s each on 16 vCPUs (AMD EPYC, Intel Xeon).", "r²SCAN optical spectrum in VASP, 4 runs (99 to 104 atoms): 450 to 997 s each on 16 vCPUs (AMD EPYC, Intel Xeon)."]}